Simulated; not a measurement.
{"formula": "Na4BeF6", "space_group": "Cc", "property": "spin–orbit splittings at the band edges", "method": {"name": "r²SCAN with spin–orbit coupling", "program": "dft", "known_error": "In our tests on 11 semiconductors with no atom heavier than tellurium, r²SCAN's split-off energies were typically 5% under the measured ones (in Carrier and Wei, arXiv:cond-mat/0403409), while its gaps are usually too narrow, and its spin splittings have had only one test against measurement (Sakano et al., arXiv:1205.3005)."}, "notes": ["The bands, and so the gap, were made self-consistent with spin–orbit coupling, with no atom moved.", "Coordinates of k are in the reciprocal axes of the conventional cell.", "The remaining notes are on the crystal's structure and ground state.", "The gap of a halide in r²SCAN is typically 25 to 35% too narrow, by our tests."], "values": {"r²SCAN_gap_without_the_coupling_eV": 6.72, "r²SCAN_gap_with_the_coupling_eV": 6.72, "valence_top_at": "near k = (0.33, 0, −0.5)", "conduction_bottom_at": "Γ", "valence_spin_splitting_meV": 2, "conduction_spin_splitting_meV": 0, "conduction_spin_splitting_coefficient_α_eV_Å": "under 0.05"}, "structure": {"cell": {"a": 10.839, "b": 5.607, "c": 10.929, "beta": 114.73}, "sites": [["Na", "4a", 0, 0.1281, 0], ["Na", "4a", 0.035, 0.3521, 0.2883], ["Na", "4a", 0.2215, 0.156, 0.8409], ["Na", "4a", 0.3264, 0.2792, 0.1673], ["Be", "4a", 0.2666, 0.2575, 0.5576], ["F", "4a", 0.0232, 0.2745, 0.8279], ["F", "4a", 0.1168, 0.1935, 0.4906], ["F", "4a", 0.1564, 0.1625, 0.2068], ["F", "4a", 0.2955, 0.4861, 0.4897], ["F", "4a", 0.3198, 0.3139, 0.7113], ["F", "4a", 0.3562, 0.0495, 0.5444]], "relaxed_in": "r²SCAN", "starting_structure": "a calculated one from the Alexandria database"}, "ground_state": {"method": "r²SCAN", "program": "dft", "energy_above_hull_meV_per_atom": 68, "magnetic_order": "none"}, "notes_on_the_results": {"notes": ["Without the coupling, neither edge is a threefold level that lies clear of the other bands, so no split-off energy is given.", "Spins at the valence edge: the band's two branches lie 1.6 meV apart. The edge is a valley away from the k-points at which time reversal makes them meet, so it has no linear coefficient.", "Spins at the conduction edge: the band's two branches lie within 1 meV of each other. Near Γ they have no splitting that is linear in k, or one with a coefficient under 0.05 eV Å."]}, "run_times": {"this_property": ["r²SCAN+SOC single point with band energies (22 atoms, 32 k-points, with a search for the band edges over many further k-points): 67 s on 16 vCPUs (Intel Xeon)."]}}